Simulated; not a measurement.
{"material": "amorphous SiO₂/largely crystalline HfO₂ with an oxide layer of 75% V and 25% Y", "family": "dipole layers between amorphous silica and largely crystalline hafnia", "design": {"dopant": "V", "codopant": "Y", "share": 25}, "added_cations_1e14_per_cm2": {"V": 5.44, "Y": 1.81}, "method": "Learned potentials made this structure. NEP89 quenched the two films, and PET-MAD relaxed them, and then, with every mass set to 25 u, melted the middle of the stack at 5000 K, held it at 3200 K for 4.5 ps, cooled it to 1400 K in 9 ps and then to 100 K, and relaxed it. r²SCAN at 500 eV (PAW, Γ point, dipole correction) then relaxed it for up to 12 steps, towards 0.12 eV/Å. Atoms tagged 0 stayed where the potentials put them, and those tagged 2 moved as one body. The undoped stacks' and crystalline oxides' values were calculated beforehand in the DFT code, with the same PAW files. A threshold shift is the vacuum step of a blank, which is the same stack with a layer of HfO₂, less this stack's.", "check_against_measurements": "This method missed its check: for six elements, differences between mean shifts were 0.32 V off, where 0.25 was allowed and predicting no change gives 0.44. That supports a large change's direction, and not its size. The other quantities are unchecked. No measured shift was compared for V. Measured with Y alone, in other stacks: −0.14 V for 0.1 nm of its oxide, and −0.22 V for 0.7 nm (Zheng et al., IEEE Transactions on Electron Devices, 2022).", "limits": "There is no silicon channel, gate metal or fixed charge, and the layer was put at the interface by hand. The potentials have no explicit long-range electrostatics. PET-MAD's energies favour large dipoles more than r²SCAN's do, so it probably exaggerates differences between layers. The slab's free faces can set its gap. The melt's height is fixed by an assumed volume for each oxide, which the added thickness mostly repeats.", "note": "This is one small glass. Its step scatters from glass to glass by 0.6 to 1.2 V, depending on the layer, so only the mean of many is a prediction. A state's shares are as the DFT code divides it among the atoms, and another division would give other shares.", "zero_of_the_shifts": "The blank only adds HfO₂ to HfO₂, which should shift nothing, yet its vacuum step lies 0.26 ± 0.05 V from that of the stack with no layer, for an unknown cause. So the zero of these shifts is unsure by about that much, and those from the blank were mostly more negative than the measured ones.", "threshold_shift_of_all_cells_V": {"mean": -0.318, "standard_error": 0.074, "cells": 126, "mean_from_the_stack_with_no_layer": -0.05}, "r2SCAN": {"vacuum_step_hafnia_less_silica_eV": -0.334, "slab_gap_eV": 1.965, "highest_filled_state_shares": {"O": 0.95, "Si": 0.0, "Hf": 0.05, "V": 0.0, "Y": 0.0}, "lowest_empty_state_shares": {"O": 0.25, "Si": 0.0, "Hf": 0.03, "V": 0.71, "Y": 0.0}, "threshold_shift_V": -1.368, "largest_force_left_eV_per_angstrom": 0.105, "dopants": {"V": {"effective_coordination_number": 3.79, "oxygen_bond_angstrom": 1.713, "share_of_its_oxygens_on_Si": 0.2, "share_of_its_oxygens_on_Hf": 0.56}, "Y": {"effective_coordination_number": 5.08, "oxygen_bond_angstrom": 2.223, "share_of_its_oxygens_on_Si": 0.4, "share_of_its_oxygens_on_Hf": 0.4}}, "Si_O_Si_bridges": 42, "oxygens_on_one_Si": 11, "O_O_bonds": 0}, "structure_from_the_learned_potentials": {"cell_angstrom": [10.5, 10.5, 30.0], "elements": "O O O O O Si Si Si Si O Si Si O O O O O O O O Si Si O O Si Si O O O O Si O O Si Si O O Si O O Si Si Si Si O Si O O O O O O Si Si O O O Si O O O O O Si O O O O O Si O O Hf O Hf Hf Hf Hf O O O O O O O O O O O Hf O O O O O O O O O O O O O O Hf Hf Hf O O O O O Hf Hf Hf O O O O O Hf Hf Hf Hf Hf Hf O Hf O Hf Hf O O O O O Hf Hf O O Hf O O O O O O O V O O O V O V O O O V O V O Y O Y O O O V O", "tags": "01101001111001001110010101100011110000111111101110000111000000000011100122111121112121122122212112121221121221212121121212212222112211112122211211111111111111111111111111", "positions_angstrom": [[1.5, 6.109, 8.707], [0.614, 10.473, 11.231], [1.902, 1.992, 12.651], [9.453, 1.032, 5.38], [5.949, 9.995, 16.862], [4.208, 8.184, 6.385], [9.647, 2.476, 6.175], [9.223, 5.928, 13.573], [3.209, 2.006, 13.67], [2.991, 9.466, 9.865], [7.392, 4.952, 9.603], [3.072, 6.487, 8.573], [7.533, 4.379, 8.076], [10.02, 4.937, 12.526], [8.498, 3.562, 5.761], [2.8, 2.696, 7.699], [2.203, 1.614, 9.979], [0.173, 2.94, 10.936], [8.864, 0.527, 12.463], [9.347, 2.106, 7.738], [7.524, 4.675, 6.49], [9.841, 4.369, 11.012], [7.769, 8.031, 7.818], [5.571, 4.515, 14.72], [6.704, 9.218, 7.848], [0.195, 6.878, 9.115], [8.081, 6.662, 12.653], [3.265, 4.152, 5.615], [8.193, 6.123, 6.105], [9.105, 8.671, 5.578], [1.219, 1.737, 11.227], [5.948, 7.434, 11.444], [9.086, 0.549, 9.878], [4.994, 6.126, 10.919], [9.963, 10.041, 5.891], [0.976, 9.902, 5.372], [5.645, 8.907, 6.663], [2.952, 1.328, 8.564], [4.949, 10.335, 11.359], [3.412, 0.414, 14.016], [7.623, 7.397, 11.298], [1.794, 9.051, 10.869], [9.343, 10.194, 11.198], [3.177, 3.808, 16.406], [10.17, 5.66, 10.067], [2.338, 2.895, 6.142], [8.115, 8.179, 16.452], [3.733, 6.652, 10.061], [7.831, 6.516, 9.947], [3.351, 7.867, 7.738], [0.69, 3.065, 6.01], [9.98, 10.101, 7.513], [4.397, 5.188, 6.253], [4.583, 10.01, 9.862], [5.775, 9.1, 9.196], [6.783, 3.958, 12.478], [5.934, 4.643, 6.05], [2.359, 10.478, 5.987], [3.961, 5.355, 7.821], [3.424, 9.337, 5.565], [2.252, 0.192, 7.619], [2.692, 1.472, 5.392], [4.458, 0.77, 8.827], [8.807, 7.499, 6.712], [10.143, 7.243, 7.575], [4.354, 6.725, 5.638], [0.634, 8.178, 10.055], [8.357, 3.984, 10.476], [5.83, 5.033, 10.043], [9.003, 0.622, 8.295], [7.481, 0.161, 7.865], [2.45, 8.627, 12.236], [3.8, 4.896, 24.199], [4.95, 3.145, 24.624], [7.846, 8.462, 20.546], [5.254, 2.933, 19.12], [0.18, 9.787, 19.305], [7.863, 1.501, 20.518], [10.2, 3.154, 24.628], [0.849, 9.816, 14.479], [7.665, 3.514, 16.77], [1.053, 1.239, 19.015], [2.508, 3.152, 24.575], [3.772, 6.435, 20.298], [5.27, 4.896, 22.81], [6.439, 3.112, 20.975], [9.617, 8.051, 19.757], [5.269, 8.398, 22.808], [10.196, 10.153, 24.623], [10.113, 8.511, 15.848], [7.755, 10.152, 24.574], [7.797, 8.401, 22.616], [5.271, 1.399, 22.805], [1.452, 8.2, 18.963], [2.505, 10.149, 24.571], [7.593, 2.012, 14.527], [6.397, 4.657, 18.867], [2.549, 1.404, 22.616], [3.977, 8.589, 18.432], [2.547, 8.403, 22.611], [6.712, 8.556, 18.855], [4.947, 10.148, 24.621], [4.945, 6.646, 24.623], [2.355, 0.5, 16.4], [3.406, 7.493, 16.85], [1.135, 10.154, 23.098], [2.516, 1.468, 20.465], [7.798, 4.9, 22.619], [10.196, 6.65, 24.624], [9.312, 5.617, 19.417], [7.753, 6.654, 24.574], [9.964, 2.526, 15.88], [6.389, 3.148, 23.098], [5.161, 10.153, 19.228], [1.139, 3.154, 23.1], [1.327, 10.17, 20.963], [7.022, 6.666, 20.961], [7.8, 1.404, 22.617], [6.524, 10.081, 20.952], [7.757, 3.152, 24.575], [2.416, 4.955, 20.502], [3.798, 8.397, 24.196], [9.048, 8.401, 24.202], [7.759, 4.765, 20.381], [6.385, 6.648, 23.099], [9.051, 4.9, 24.203], [2.504, 6.653, 24.567], [3.803, 1.398, 24.199], [1.393, 3.123, 21.023], [0.829, 1.572, 17.094], [6.386, 10.149, 23.098], [0.02, 8.403, 22.812], [3.841, 9.953, 20.685], [1.438, 5.472, 18.777], [3.737, 3.37, 20.28], [1.676, 8.364, 16.257], [9.052, 1.403, 24.203], [2.832, 8.155, 20.45], [0.021, 1.407, 22.812], [2.549, 4.898, 22.614], [1.134, 6.652, 23.095], [8.881, 3.081, 20.148], [3.763, 8.59, 15.124], [0.019, 4.902, 22.81], [4.497, 2.538, 12.865], [10.333, 10.168, 17.304], [1.282, 6.667, 21.042], [6.519, 1.333, 19.003], [0.129, 6.605, 18.899], [4.458, 5.456, 12.28], [6.562, 9.895, 13.716], [4.588, 3.423, 17.187], [6.612, 8.52, 17.107], [8.532, 8.774, 11.141], [8.503, 3.244, 15.408], [8.989, 10.386, 20.215], [3.949, 1.268, 18.944], [5.51, 7.212, 16.614], [5.345, 4.101, 13.109], [3.011, 3.032, 14.929], [7.888, 0.351, 13.954], [8.888, 10.069, 14.977], [6.018, 5.076, 16.725], [8.587, 4.854, 14.656], [4.528, 9.139, 13.016], [1.915, 3.24, 17.211], [3.36, 5.466, 16.418], [10.257, 7.0, 17.307], [2.334, 9.8, 15.198], [9.979, 7.091, 14.378]]}, "structure_after_r2SCAN": {"cell_angstrom": [10.5, 10.5, 30.0], "elements": "O O O O O Si Si Si Si O Si Si O O O O O O O O Si Si O O Si Si O O O O Si O O Si Si O O Si O O Si Si Si Si O Si O O O O O O Si Si O O O Si O O O O O Si O O O O O Si O O Hf O Hf Hf Hf Hf O O O O O O O O O O O Hf O O O O O O O O O O O O O O Hf Hf Hf O O O O O Hf Hf Hf O O O O O Hf Hf Hf Hf Hf Hf O Hf O Hf Hf O O O O O Hf Hf O O Hf O O O O O O O V O O O V O V O O O V O V O Y O Y O O O V O", "tags": "01101001111001001110010101100011110000111111101110000111000000000011100122111121112121122122212112121221121221212121121212212222112211112122211211111111111111111111111111", "positions_angstrom": [[1.5, 6.109, 8.707], [0.525, 10.384, 11.146], [1.632, 1.806, 12.642], [9.453, 1.032, 5.38], [5.319, 9.536, 16.771], [4.208, 8.184, 6.385], [9.647, 2.476, 6.175], [9.1, 5.641, 13.505], [2.872, 1.747, 13.724], [2.917, 9.422, 9.816], [7.339, 4.903, 9.606], [3.072, 6.487, 8.573], [7.533, 4.379, 8.076], [10.029, 4.833, 12.421], [8.498, 3.562, 5.761], [2.8, 2.696, 7.699], [2.178, 1.56, 9.976], [0.085, 2.828, 10.805], [8.771, 0.383, 12.493], [9.347, 2.106, 7.738], [7.524, 4.675, 6.49], [9.788, 4.264, 10.925], [7.769, 8.031, 7.818], [5.349, 4.228, 14.715], [6.704, 9.218, 7.848], [0.154, 6.806, 9.091], [7.997, 6.442, 12.593], [3.265, 4.152, 5.615], [8.193, 6.123, 6.105], [9.105, 8.671, 5.578], [1.103, 1.622, 11.156], [5.882, 7.308, 11.451], [9.006, 0.483, 9.881], [4.934, 6.015, 10.937], [9.963, 10.041, 5.891], [0.976, 9.902, 5.372], [5.645, 8.907, 6.663], [2.952, 1.328, 8.564], [4.8, 10.211, 11.386], [3.071, 0.162, 14.081], [7.546, 7.287, 11.302], [1.706, 8.988, 10.804], [9.242, 10.098, 11.194], [2.646, 3.374, 16.489], [10.102, 5.521, 9.926], [2.338, 2.895, 6.142], [7.605, 7.932, 16.39], [3.71, 6.613, 10.065], [7.781, 6.463, 9.919], [3.351, 7.867, 7.738], [0.69, 3.065, 6.01], [9.98, 10.101, 7.513], [4.397, 5.188, 6.253], [4.525, 9.97, 9.857], [5.755, 9.1, 9.19], [6.528, 3.564, 12.455], [5.934, 4.643, 6.05], [2.359, 10.478, 5.987], [3.961, 5.355, 7.821], [3.424, 9.337, 5.565], [2.252, 0.192, 7.619], [2.692, 1.472, 5.392], [4.458, 0.77, 8.827], [8.807, 7.499, 6.712], [10.143, 7.243, 7.575], [4.354, 6.725, 5.638], [0.535, 8.102, 10.038], [8.261, 3.922, 10.504], [5.78, 4.954, 10.034], [9.003, 0.622, 8.295], [7.481, 0.161, 7.865], [2.315, 8.516, 12.169], [2.978, 4.337, 24.284], [4.128, 2.586, 24.709], [7.109, 7.921, 20.621], [4.531, 2.392, 19.214], [-0.541, 9.297, 19.392], [7.101, 0.96, 20.618], [9.378, 2.596, 24.713], [0.513, 9.39, 14.35], [7.369, 3.424, 16.706], [0.38, 0.754, 19.093], [1.686, 2.594, 24.66], [2.986, 5.89, 20.435], [4.449, 4.337, 22.895], [5.652, 2.568, 21.05], [8.899, 7.554, 19.859], [4.448, 7.839, 22.893], [9.375, 9.595, 24.708], [9.66, 8.111, 15.952], [6.933, 9.593, 24.659], [6.975, 7.843, 22.701], [4.449, 0.84, 22.89], [0.739, 7.723, 19.08], [1.684, 9.59, 24.656], [7.242, 1.7, 14.556], [5.753, 4.07, 18.932], [1.728, 0.846, 22.701], [3.371, 8.037, 18.413], [1.726, 7.844, 22.696], [6.115, 8.151, 18.839], [4.126, 9.589, 24.706], [4.123, 6.087, 24.708], [1.83, 0.114, 16.394], [2.973, 7.073, 16.754], [0.314, 9.595, 23.183], [1.778, 0.957, 20.564], [6.977, 4.341, 22.704], [9.374, 6.092, 24.709], [8.545, 5.126, 19.44], [6.932, 6.096, 24.659], [9.557, 2.134, 15.886], [5.567, 2.59, 23.183], [4.432, 9.604, 19.315], [0.317, 2.596, 23.185], [0.552, 9.653, 21.053], [6.267, 6.135, 20.999], [6.978, 0.845, 22.702], [5.756, 9.517, 21.03], [6.936, 2.593, 24.66], [1.63, 4.401, 20.588], [2.976, 7.838, 24.282], [8.226, 7.842, 24.287], [7.04, 4.232, 20.478], [5.563, 6.089, 23.184], [8.23, 4.342, 24.288], [1.682, 6.094, 24.652], [2.982, 0.839, 24.284], [0.623, 2.577, 21.106], [0.308, 1.104, 17.173], [5.565, 9.591, 23.183], [-0.802, 7.844, 22.897], [3.088, 9.373, 20.736], [0.661, 4.936, 18.855], [2.963, 2.851, 20.317], [1.238, 8.015, 16.293], [8.23, 0.844, 24.288], [2.05, 7.6, 20.582], [-0.8, 0.848, 22.897], [1.727, 4.339, 22.699], [0.312, 6.093, 23.18], [8.137, 2.542, 20.303], [3.324, 8.213, 15.043], [-0.802, 4.343, 22.895], [4.164, 2.323, 12.951], [9.806, 9.712, 17.348], [0.461, 6.107, 21.102], [5.796, 0.791, 19.068], [-0.601, 6.102, 18.987], [4.367, 5.273, 12.247], [6.412, 9.622, 13.619], [4.048, 2.917, 17.224], [6.09, 8.14, 17.084], [8.453, 8.666, 11.158], [8.185, 2.967, 15.367], [8.234, 9.876, 20.247], [3.239, 0.73, 19.052], [5.062, 6.756, 16.608], [5.112, 3.836, 13.1], [2.55, 2.727, 14.974], [7.699, 0.104, 13.927], [8.642, 9.793, 14.978], [5.469, 4.594, 16.841], [8.476, 4.422, 14.418], [4.286, 9.04, 13.072], [1.396, 2.778, 17.284], [2.865, 5.023, 16.506], [9.616, 6.601, 17.382], [1.909, 9.412, 15.18], [9.754, 6.736, 14.457]]}, "run_times": ["melt and quench of 2 cells with the learned potential PET-MAD, 64 runs (170 atoms): 2,615 to 6,395 s each on 4 vCPUs (AMD EPYC, Intel Xeon).", "r²SCAN relaxation, 128 runs (170 atoms): 99 to 728 s each on 16 vCPUs (AMD EPYC, Intel Xeon).", "HSE06 single point, 4 runs (170 atoms): 606 to 1,028 s each on 16 vCPUs (AMD EPYC, Intel Xeon)."]}